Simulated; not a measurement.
{"property": "core-level binding energies and their shifts (XPS)", "surface": "β-Si₃N₄(0001) with 6.0 NH₂ and 6.0 NH per nm²", "species": "What this step leaves on the surface.", "step": "Co-reactant's ligand exchange, on β-Si₃N₄(0001) with 6.0 NH₂ and 6.0 NH per nm²: first AlMe₃ monomer binds at N–H and loses Me as CH₄; and in this step NH₃ replaces the grafted group's Me with NH₂, releasing CH₄", "equation": "N–AlMe₂* + NH₃ → N–AlMe(NH₂)* + CH₄", "notation": "A star marks what is bound to the surface. The atoms before a grafted atom count the surface's hydrogens that its ligands have taken, and it may be bonded to more. Me is methyl.", "molecules": ["AlMe₃, trimethylaluminium (TMA)", "NH₃, ammonia", "CH₄, methane"], "structure_from": "r²SCAN+rVV10 in our DFT code relaxed it, after a search with a learned potential. In that functional the step's energy is -1.29 eV, where a negative one is downhill. That doesn't show that the step occurs, and the product may have lower forms.", "series": ["Core levels after a step on several surfaces: first AlMe₃ monomer binds at X–H and loses Me as CH₄; and in this step NH₃ replaces the grafted group's Me with NH₂, releasing CH₄, changing the surface", "Core levels after a step on β-Si₃N₄(0001) with 6.0 NH₂ and 6.0 NH per nm²: first MMe₃ binds at N–H and loses Me as CH₄; and in this step NH₃ replaces the grafted group's Me with NH₂, releasing CH₄, changing the central atom M", "Core levels after a step on β-Si₃N₄(0001) with 6.0 NH₂ and 6.0 NH per nm²: first AlL₃ binds at N–H and loses L as HL; and in this step NH₃ replaces the grafted group's L with NH₂, releasing HL, changing the ligand L", "Core levels after a step on β-Si₃N₄(0001) with 6.0 NH₂ and 6.0 NH per nm²: first a precursor of Al binds at N–H and loses Me as CH₄; and in this step NH₃ replaces the grafted group's Me with NH₂, releasing CH₄, changing the rest of the precursor", "Core levels after a step on β-Si₃N₄(0001) with 6.0 NH₂ and 6.0 NH per nm²: first AlMe₃ monomer binds at N–H and loses Me as CH₄; and in this step HY replaces the grafted group's Me with Y, releasing CH₄, changing the molecule HY", "Core levels after a step on β-Si₃N₄(0001) with 6.0 NH₂ and 6.0 NH per nm²: NH₃ replaces one Me of grafted AlMe₃ monomer after another, changing the number of ligands already replaced"], "slab": "The slab was cut from the bulk crystal, with five atomic planes. Its lowest layers are held at the bulk's places, and their cut bonds are capped with H. Its top was annealed with the learned potential PET-MAD-S 1.6, and r²SCAN+rVV10 then chose among several forms. Here its cell has 45 Si, 70 N, 49 H, Al and C in all, on 1.50 nm², which makes 0.67 of the added species per nm². The crystal's own narrow channels run straight through the slab, to its held back.", "definition": "A binding energy is the energy that takes one electron out of that atom's core shell, with the other electrons relaxed and the nuclei held, as in the main line of an X-ray photoelectron spectrum (XPS). It counts from the clean face's vacuum level, with the substrate's own lines held where they are on the clean face, as spectra are aligned in practice. A measured spectrum counts from the sample's Fermi level, and so lies several eV lower, so it's the distances between the lines here, the substrate's included, that compare with one. A shift is this line less the other, so that a positive one is a higher binding energy. Its initial-state part is the change in the depth of the shell's Kohn–Sham level without a hole, and its final-state part is the rest, which is negative where the hole is better screened. Satellites, multiplets and vibrations are left out.", "method": "Plane-wave PAW DFT in VASP 6.6.1, in r²SCAN, HSE06 and PBEsol, all on that one structure, with a cutoff of 450 eV, real-space projectors, Gaussian smearing of 0.05 eV, the Γ point, and the Coulomb kernel cut off across the vacuum. The PAW files are Si_GW, N_GW, H, Al_GW and C. Each energy is the difference of two self-consistent total energies, with and without the hole (ΔSCF). The hole is spherical and has no spin, and the rest of the core is frozen. The runs have no spin. The electron leaves the slab. Our own classical correction turns the thin slab, with a hole in every cell, into a thick solid with one hole. It treats the hole as a charge in a layered dielectric (after Komsa and Pasquarello, Phys. Rev. Lett. 110, 095505, 2013), whose permittivity is the slab's own answer to a field in r²SCAN. With a hole the bands' fillings are held, with few or no empty bands, so VASP's warnings of too few bands and of their order are expected. The energy is minimised until a step gains under 3 meV, or for at most 16 steps (twice, if those still gain over 30), in PBEsol from the ground state's orbitals, and then in each other functional from the last one's. That aims at the state which grows out of the ground state, though where the hole pulls an empty level down, electrons can drift into it. Charges are Bader's, from critic2, and count the hole's own. They're only a rough guide to a shift, since a hole makes its atom's basin swell, and the border between two atoms of one element moves easily. So a species' gain of Bader electrons overstates what the hole draws from the slab, most of all where its atom is bonded to the surface. A bond here is a distance within about 0.4 Å of the sum of two covalent radii. For H that is 0.3 Å, so a line's fragment may be named without an H that bridges to the surface.", "scale": "The calculation gives only differences, so each functional is made to match one measured line of each element, which no shift depends on: Al 2p3/2 at 72.7 eV from the Fermi level in aluminium (as given by Preobrajenski et al., 2021), with HSE06 made to match r²SCAN on AlCl3 gas instead; N 1s at 405.52 eV in NH3 gas (as given by Jana and Herbert, 2023); C 1s at 290.84 eV in CH4 gas (as given by Wang and Chong, 2025); Si 2p3/2 at 107.1 eV in SiH4 gas (our estimate from the 107.3 eV that Ozaki et al., 2016 give for Si 2p, which we take for the doublet's centre). ", "known_errors": "Our lab check was on OH, water and small molecules on oxides, half of them on TiO₂. r²SCAN missed 14 measured shifts between two lines of one element in one sample by 0.30 eV on average, or 11% of their mean size (HSE06 by 0.31 eV and PBEsol by 0.29 eV), and by 1.1 at most, and had the right sign in 14 of the 14 of 0.2 eV or more. It missed 4 distances between lines of unlike elements by 0.34 eV on average, or 0.16% (HSE06 by 0.26 eV and PBEsol by 0.53 eV), and by 0.5 at most. That met our own marks. It had no case like this one, with such a species on this sort of substrate, so these values' errors may be larger. The scale of Al is set in a metallic crystal, and carries over to other materials less well. On such scales r²SCAN's binding energies of gases were off from measurements by -0.1 to +0.1 eV for Sn, -1.2 to -0.3 eV for Ti, -1.1 to -0.3 eV for Cr, +0.3 to +0.4 eV for Fe and +0.2 to +0.9 eV for Co (at most 0.3%), and no other element was tested. A distance between such a line and another element's has that error too, and shifts between like compounds should be surer. On the molecules by which we chose the PAW files, r²SCAN's shifts differed on average from those of all-electron PySCF, whose whole core relaxes, by 0.15 eV for Al (6%; 6 molecules; 0.09 eV in the final-state part alone), 0.04 eV for N (1%; 8 molecules; 0.02 eV in the final-state part alone), 0.05 eV for C (1%; 10 molecules; 0.03 eV in the final-state part alone) and 0.18 eV for Si (7%; 6 molecules; 0.11 eV in the final-state part alone). In tests on a few insulators and semiconductors, a line moved by 0.03 eV on average and 0.16 at most with the holes twice as far apart, at the same coverage (21 holes, in PBEsol); by 0.03 eV on average and 0.10 at most with a thicker slab (9 holes, in PBEsol); by 0.01 eV on average and 0.08 at most with a finer k-mesh (15 holes, in PBEsol); by 0.03 eV on average and 0.13 at most with a cutoff of 600 eV and exact projectors (9 holes, in r²SCAN). Between our thin slabs of one compound, the distance of the substrate's own lines from each other varies by up to about 0.4 eV (0.7 in SrTiO₃). No shift of a surface species from a free molecule was checked against measurements, and such a one also has the error of the face's vacuum level. The lines are for this coverage, and include the field of the species in the other cells. In three PBEsol tests outside metals, a quarter of the coverage moved a line by 0.14 to 0.37 eV, or 14 to 27% of the species' change to the vacuum level. A line also depends on its structure: bonds 0.02 Å shorter moved one molecule's Hf 4f by 0.22 eV.", "substrate": {"about": "Its own lines are of a hole on one atom near the clean slab's middle, which is only 4 Å under its outermost atoms, moved by their initial-state shifts to the mean of that element's atoms there.", "binding_energy_eV": {"Si 2p3/2": {"r²SCAN": 104.67, "HSE06": 104.68, "PBEsol": 104.55}, "N 1s": {"r²SCAN": 400.42, "HSE06": 400.44, "PBEsol": 400.55}}, "standard_deviation_of_those_atoms'_levels_in_r²SCAN_eV": {"Si": 0.05, "N": 0.1}, "electronic_permittivity_in_the_slab's_middle_in_r²SCAN": 4.1, "change_of_the_vacuum_level_from_the_clean_face's_in_r²SCAN_eV": 0.31}, "lines": [{"line": "Al 2p3/2", "atom": "Al1", "which_is": "Al in CH5AlN, bonded to N and C, and to 3 N of the surface", "atoms_like_it_with_itself": 1, "bond_lengths_ang": {"N": [1.87], "C": [2.0], "surface N": [1.88, 2.23, 2.24]}, "height_over_the_clean_face's_outermost_heavy_atom_ang": 0.2, "binding_energy_eV": {"r²SCAN": 77.05, "HSE06": 76.98, "PBEsol": 76.9}, "shifts": [{"from": "free AlMe3's Al bonded to 3 C", "eV": {"r²SCAN": -2.29, "HSE06": -2.32, "PBEsol": -2.42}, "initial-state_part_in_r²SCAN_eV": -0.86, "final-state_part_in_r²SCAN_eV": -1.43}], "in_r²SCAN": {"bader_charge_without_and_with_the_hole_e": [2.4, 2.6], "species'_gain_of_bader_electrons_with_the_hole": 0.44, "correction_for_the_hole's_images_already_included_eV": 2.14}}, {"line": "N 1s", "atom": "N2", "which_is": "N in CH5AlN, bonded to 2 H and Al", "atoms_like_it_with_itself": 1, "bond_lengths_ang": {"H": [1.02, 1.02], "Al": [1.87]}, "hydrogen_bonds": ["accepted from N, 2.24 Å from the H", "accepted from N, 2.27 Å from the H", "accepted from N, 1.93 Å from the H"], "height_over_the_clean_face's_outermost_heavy_atom_ang": 0.8, "binding_energy_eV": {"r²SCAN": 401.73, "HSE06": 401.72, "PBEsol": 401.81}, "shifts": [{"from": "the substrate's own line", "eV": {"r²SCAN": 1.31, "HSE06": 1.28, "PBEsol": 1.26}, "initial-state_part_in_r²SCAN_eV": 0.31, "final-state_part_in_r²SCAN_eV": 1.0}, {"from": "free NH3's N bonded to 3 H", "eV": {"r²SCAN": -3.79, "HSE06": -3.8, "PBEsol": -3.71}, "initial-state_part_in_r²SCAN_eV": -1.41, "final-state_part_in_r²SCAN_eV": -2.38}], "in_r²SCAN": {"bader_charge_without_and_with_the_hole_e": [-1.48, -1.31], "species'_gain_of_bader_electrons_with_the_hole": 0.17, "correction_for_the_hole's_images_already_included_eV": 2.19}}, {"line": "C 1s", "atom": "C3", "which_is": "C in CH5AlN, bonded to 3 H and Al", "atoms_like_it_with_itself": 1, "bond_lengths_ang": {"H": [1.1, 1.1, 1.1], "Al": [2.0]}, "height_over_the_clean_face's_outermost_heavy_atom_ang": 1.9, "binding_energy_eV": {"r²SCAN": 287.39, "HSE06": 287.41, "PBEsol": 287.48}, "shifts": [{"from": "free AlMe3's C bonded to 3 H and Al", "eV": {"r²SCAN": -2.07, "HSE06": -2.07, "PBEsol": -2.06}, "initial-state_part_in_r²SCAN_eV": -0.96, "final-state_part_in_r²SCAN_eV": -1.11}], "in_r²SCAN": {"bader_charge_without_and_with_the_hole_e": [-0.57, -1.31], "species'_gain_of_bader_electrons_with_the_hole": 0.14, "correction_for_the_hole's_images_already_included_eV": 2.35}}, {"line": "N 1s", "atom": "N4", "which_is": "surface N bonded to 2 H and Si, and to Al of the species", "atoms_like_it_with_itself": 2, "bond_lengths_ang": {"H": [1.02, 1.02], "Si": [1.78], "species Al": [2.23]}, "hydrogen_bonds": ["donated to N, 2.16 Å from the H"], "height_over_the_clean_face's_outermost_heavy_atom_ang": 0.0, "binding_energy_eV": {"r²SCAN": 402.85, "HSE06": 402.85, "PBEsol": 402.82}, "shifts": [{"from": "the substrate's own line", "eV": {"r²SCAN": 2.43, "HSE06": 2.41, "PBEsol": 2.27}, "initial-state_part_in_r²SCAN_eV": 1.59, "final-state_part_in_r²SCAN_eV": 0.84}], "in_r²SCAN": {"bader_charge_without_and_with_the_hole_e": [-1.67, -1.46], "range_of_the_like_atoms'_initial-state_shifts_from_this_one_eV": [0.0, 0.19], "correction_for_the_hole's_images_already_included_eV": 2.06}}, {"line": "N 1s", "atom": "N5", "which_is": "surface N bonded to 2 Si, and to Al of the species", "atoms_like_it_with_itself": 1, "bond_lengths_ang": {"Si": [1.7, 1.7], "species Al": [1.88]}, "height_over_the_clean_face's_outermost_heavy_atom_ang": -1.4, "binding_energy_eV": {"r²SCAN": 399.93, "HSE06": 399.96, "PBEsol": 400.1}, "shifts": [{"from": "the substrate's own line", "eV": {"r²SCAN": -0.49, "HSE06": -0.48, "PBEsol": -0.45}, "initial-state_part_in_r²SCAN_eV": -0.55, "final-state_part_in_r²SCAN_eV": 0.06}], "in_r²SCAN": {"bader_charge_without_and_with_the_hole_e": [-2.32, -1.72], "correction_for_the_hole's_images_already_included_eV": 1.95}}], "agreement_of_the_functionals": {"shifts_whose_sign_they_agree_on": 6, "shifts_whose_sign_they_disagree_on": 0, "their_mean_span": "0.08 eV, or 4% of the shifts' mean size"}, "clean_face's_top_atoms'_binding_energies_in_r²SCAN_eV": ["N bonded to 2 H and Si, 0.0 Å deep: 402.16", "N bonded to H and 2 Si, 1.5 Å deep: 400.95", "N bonded to 3 Si, 1.2 Å deep: 400.59", "N bonded to 3 Si, 2.9 Å deep: 400.64"], "structure": {"about": "In Å, with z along the outward normal. The atoms with lines are numbered, and the rest of the species and the slab's nearest atoms follow.", "cell_ang": [[13.158, 0.0, 0.0], [-6.579, 11.395, 0.0], [0.0, 0.0, 22.0]], "atoms": ["Al1 0.00 0.00 0.00", "N2 -0.04 -1.79 0.54", "C3 0.03 1.10 1.67", "N4 -2.21 -0.13 -0.22", "N5 0.11 0.88 -1.65", "H 0.16 0.41 2.52", "H 0.83 1.84 1.75", "H -0.91 1.64 1.89", "H -0.82 -1.94 1.17", "H 0.77 -2.03 1.10", "H -2.57 0.35 0.60", "H -2.54 -1.09 -0.19", "Si 0.61 0.05 -3.05", "Si -0.51 2.47 -1.65", "Si -2.85 0.69 -1.67", "H -0.12 -3.67 0.17", "H -0.51 3.16 0.57", "H 1.46 -2.61 -0.90", "N 2.24 -0.07 -0.18", "H -1.48 -2.60 -1.01", "H 2.28 0.90 0.11", "H 2.67 -0.61 0.57", "H 0.86 3.70 -0.18", "N -2.23 2.27 -1.49", "N -0.03 3.26 -3.12", "N -0.05 -1.56 -3.01", "N -0.11 3.49 -0.30", "N 2.34 -0.14 -3.09", "N 0.18 0.85 -4.55", "N -2.46 -0.18 -3.11", "N -2.24 -2.62 -1.70", "N 0.09 -4.63 -0.10", "N -4.56 0.83 -1.69", "H 1.10 -4.72 -0.07"]}, "run_times": ["the ground state of a slab in VASP, in PBEsol and then r²SCAN and then HSE06, with its answer to a field (166 atoms): 1,743 s on 16 vCPUs (AMD EPYC).", "a core hole of a slab in VASP, in PBEsol and then r²SCAN and then HSE06, 5 runs (166 atoms): 583 to 1,453 s each on 16 vCPUs (AMD EPYC)."]}